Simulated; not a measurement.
{"formula": "La2Rh3Sn5", "space_group": "Ibam", "property": "magnetic ordering temperature, exchange couplings and magnons", "method": {"name": "r²SCAN linear response, with a classical Monte Carlo", "program": "The DFT code and UppASD 6.0.2"}, "notes": ["The spins are turned slightly, with all the electrons free to relax, and the energy is mapped on E = −Σ J e·e over pairs of unit vectors, so a positive J favours parallel spins.", "The Curie–Weiss temperature is much rougher than an ordering temperature, and can have the wrong sign where couplings compete.", "A coupling's neighbours are the number of such pairs that an atom of its first site has, on average.", "An element's sites are numbered as they come in the structure.", "The values leave out spin–orbit coupling."], "caution": "Some of these results are doubtful; see the notes after them.", "structure": {"cell": {"a": 10.927, "b": 12.909, "c": 6.456}, "sites": [["La", "8j", 0.2295, 0.3579, 0], ["Rh", "4a", 0, 0, 0.25], ["Rh", "8j", 0.1075, 0.6399, 0], ["Sn", "4b", 0.5, 0, 0.25], ["Sn", "8g", 0, 0.225, 0.25], ["Sn", "8j", 0.1642, 0.0891, 0]], "relaxed_in": "r²SCAN", "starting_structure": "a measured one from the Crystallography Open Database"}, "values": {"neel_temperature_K": 32, "mean_field_temperature_K": 107, "curie_weiss_temperature_K": 102, "model_keeps_the_order": true, "magnon_bandwidth_meV": 286, "mean_spins_with_what_they_induce_μB": {"Rh1": 0.3}, "chief_couplings": [{"pair": "Rh1–Rh1", "distance_Å": 3.23, "neighbours": 2, "spins": "parallel", "J_meV": 10.0}, {"pair": "Rh1–Rh1", "distance_Å": 6.46, "neighbours": 2, "spins": "parallel", "J_meV": 2.8}, {"pair": "Rh1–Rh1", "distance_Å": 9.05, "neighbours": 8, "spins": "half opposed", "J_meV": -0.02}, {"pair": "Rh1–Rh1", "distance_Å": 9.68, "neighbours": 2, "spins": "parallel", "J_meV": 0.5}, {"pair": "Rh1–Rh1", "distance_Å": 12.91, "neighbours": 2, "spins": "opposed", "J_meV": -0.12}, {"pair": "Rh1–Rh1", "distance_Å": 12.91, "neighbours": 2, "spins": "parallel", "J_meV": 0.08}]}, "ground_state": {"method": "r²SCAN", "program": "dft", "energy_above_hull_meV_per_atom": 0, "magnetic_order": "antiferromagnetic", "kind_of_order_is_decided_in_this_method": false}, "notes_on_the_results": {"notes": ["No d or f shell in it has a moment of over 0.25 μB, so the model takes the atoms with the largest moments for its spins. Such moments needn't act as rigid spins, so its temperatures may be far off.", "In this calculation it is a metal.", "All of one atom's couplings add up to: Rh1 +27.7 meV. In such a sum each counts as positive where it favours this order. The model fades them out between 12 and 24 Å, and each sum is of the faded ones, though the chief couplings are given whole. In the model, parallel spins lie 0.67 meV per spin above this order, with the structure held.", "In the model this order is stable against every small turn, so no spiral, canting or other order lies lower.", "In one direction its order has next to no stiffness, since its layers or chains are hardly coupled or since couplings cancel, and a lone layer or chain of such spins never quite orders. So the Monte Carlo's figure is only an estimate: the temperature at which the order spreads across the finite sample that was simulated, or across one of its layers. Whether and where the real crystal orders would depend on its anisotropy and on quantum fluctuations, which are left out.", "The magnons are from linear spin-wave theory without anisotropy, and long waves travel at 21 km/s in the fastest direction. The long waves' speed in the slowest direction couldn't be settled. But the long waves depend too much on distant couplings for that to be given as a value. The higher magnons would be broadened by the electrons' spin flips. The model holds these small moments at a fixed size, so its magnons may be far off.", "The response is on a k-mesh of 108 points, with a smearing of 0.1 eV.", "Moments this small change their size as they turn, which the model leaves out, so the temperatures may be wrong by a factor of two or more.", "A metal's distant couplings converge slowly. In our test on 142 metals of up to 16 atoms, by the force theorem, a k-mesh 1.5 times as fine, with the couplings faded out by 36 Å, changed the mean-field temperature by a median 1%. It changed those stiffnesses and magnon speeds that we would give as values by a median 3%, and one in ten by over 14%, and it reversed the order's stability against small turns in 9 of the metals.", "The remaining notes are on the crystal's structure and ground state.", "Learned potentials relaxed some other structures of this formula and put them higher, and DFT didn't calculate them, so one may still be lower.", "The magnetic order is undecided, since the lowest states are too close to rank with confidence. DFT often gives a metal weak moments that the real one lacks, so this one's may not be real."]}, "run_times": {"this_property": ["r²SCAN single point (40 atoms, 24 k-points, spin-polarised, light settings): 20 s on 16 vCPUs (AMD EPYC).", "r²SCAN single point with exchange couplings (40 atoms, 108 k-points, spin-polarised): 9.4 min on 60 vCPUs (Intel Xeon).", "UppASD, classical Heisenberg Monte Carlo temperature scan with the model's ground state and spin waves (4 spins and 512 couplings per cell, supercells of some thousands of spins): 5.3 min on 2 vCPUs (Intel Xeon).", "Together these used 9.6 vCPU-hours."]}}